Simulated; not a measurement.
{"formula": "Sr4Zr3TiO12", "space_group": "P-1", "property": "point defect", "of": {"defect": "Al on Ti's site"}, "method": {"name": "HSE06 supercell at one k-point, with the atoms held where r²SCAN left them after a search in PBEsol, and corrected for its size", "program": "VASP 6.6.1, with our DFT code for the band gap and the permittivities, and pydefect 0.10.1 for the correction", "known_error": "Only two deep acceptors' levels were checked, which were 0.06 and 0.13 eV deeper than measured; it binds localised holes less deeply than our study in r²SCAN, by up to 2 eV in the widest gaps."}, "notes": ["Charges from +3 to −1 were calculated, in a supercell of 80 atoms whose images lie 11.5 Å apart. There, at one mean-value k-point, away from Γ, VASP relaxed 16 defect structures with PBEsol, and then, with r²SCAN, the best at each charge that the defect held. A relaxation stops, often at its first step in the second functional, once it is predicted to gain under 4 meV more in the first or 8 meV in the second, and that gain is counted. One that runs out of steps may have up to 50 meV left. The size correction (after Kumagai and Oba) uses a static permittivity of 65 to over 200 by axis.", "This Al has no valence electron left to give once the defect's charge is −1, so at +1 the further holes are on the host's atoms. Only the nearest neighbours are listed, so longer bonds may be left out.", "In such a compound of Ti, HSE06's gap may be too wide as well as too narrow, and the levels' depths err with it.", "The remaining notes are on the crystal's structure and ground state.", "In a wide-gap oxide of Ti, V, Nb, Ta, Mo or W, the gap in r²SCAN is typically 0 to 15% below the measured edge of absorption, by our tests."], "caution": "Some of these results are doubtful; see the notes after them.", "structure": {"cell": {"a": 5.736, "b": 5.742, "c": 8.138, "alpha": 89.94, "beta": 89.97, "gamma": 89.94}, "sites": [["Sr", "2i", 0.0022, 0.4805, 0.7416], ["Sr", "2i", 0.4975, 0.9778, 0.7421], ["Zr", "1a", 0, 0, 0], ["Zr", "1b", 0, 0, 0.5], ["Zr", "1e", 0.5, 0.5, 0], ["Ti", "1h", 0.5, 0.5, 0.5], ["O", "2i", 0.0636, 0.9849, 0.2511], ["O", "2i", 0.2023, 0.7017, 0.9663], ["O", "2i", 0.2417, 0.7264, 0.5309], ["O", "2i", 0.2735, 0.241, 0.5287], ["O", "2i", 0.2985, 0.2022, 0.9694], ["O", "2i", 0.4424, 0.4916, 0.2592]], "relaxed_in": "r²SCAN", "starting_structure": "a calculated one from the Materials Project"}, "values": {"host_band_gap_eV": 4.24, "stable_charges": [1, -1], "transition_levels": [{"charges": "+1/-1", "above_valence_band_eV": 0.93, "below_conduction_band_eV": 3.31}]}, "ground_state": {"method": "r²SCAN", "program": "our DFT code", "energy_above_hull_meV_per_atom": 14, "magnetic_order": "none"}, "notes_on_the_results": {"notes": ["VASP then ran HSE06 on four of the defect's structures and on the perfect cell, with the atoms held. Those are the states that were stable in r²SCAN or might become so, and the hybrid hasn't tested any other charge. The valence-band top is the perfect cell's highest level, moved by r²SCAN's step from its k-point to the true top, and the gap of 4.2 eV is HSE06's by our DFT code.", "As the Fermi level rises through the gap, the defect's charge goes from +1 to −1. (+1/−1) lies 0.93 eV above the valence-band top and 3.31 eV below the conduction-band bottom. It takes more than one electron at once (negative U), and there the charge 0 lies 0.26 eV higher.", "Counting from the valence-band top, the study from r²SCAN's energies, in the same gap, has (+1/0) unsettled at 0.67 eV; (0/−1) at 0.98 eV. That study's energy at a charge of 0 isn't plain r²SCAN's, whose self-interaction tends to spread a carrier. The trapped hole's energy is taken from its orbital, as calculated in the same structure without that carrier.", "At a charge of −1, it has 6 O at 1.97 Å, where Ti had 6 O at 1.99 Å. At a charge of +1, it has 6 O at 1.83 to 2.00 Å, where Ti had 6 O at 1.99 Å, and two O have formed a bond of 1.55 Å.", "At a charge of +1, HSE06 leaves a force of 0.9 eV/Å, net of any in the perfect cell, on an atom, so that state might gain up to some tenths of an eV by relaxing. With self-interaction taken out, the study in r²SCAN traps a hole 0.98 eV from the valence-band top, at a charge of 0. Methods can differ by half an eV or more on such a carrier, even on one structure."]}, "run_times": {"this_property": ["Our DFT code, r²SCAN single point (20 atoms, 36 k-points): 22 s on 4 vCPUs (Intel Xeon Platinum 8488C).", "Our DFT code, HSE06 single point (20 atoms, 24 k-points): 62 s on 16 vCPUs (AMD EPYC).", "Our DFT code, r²SCAN single point with band energies (20 atoms, 64 k-points, bands at 4 k-points): 23 s on 4 vCPUs (Intel Xeon Platinum 8488C).", "Our DFT code, r²SCAN DFPT Γ-point phonons, permittivity and Born charges with their ground state (20 atoms, 36 k-points, further k-points of its own for the field's response): 3.0 min on 4 vCPUs (Intel Xeon 6975P-C).", "Our DFT code, r²SCAN DFPT Γ-point phonons with their ground state (20 atoms, 150 k-points): 2.1 min on 16 vCPUs (AMD EPYC).", "pydefect, finite-size charge corrections, 25 runs: 2 to 4 s each on 4 vCPUs (AMD EPYC), summing to 66 s.", "Its runs, timed or not, include those on the perfect crystal, and the semilocal search for the defect's structures."]}}